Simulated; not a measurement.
{"material": "amorphous SiO₂/largely crystalline HfO₂ with an oxide layer of 75% Sc and 25% V", "family": "dipole layers between amorphous silica and largely crystalline hafnia", "design": {"dopant": "V", "codopant": "Sc", "share": 75}, "added_cations_1e14_per_cm2": {"Sc": 5.44, "V": 1.81}, "method": "Learned potentials made this structure. NEP89 quenched the two films, and PET-MAD relaxed them, and then, with every mass set to 25 u, melted the middle of the stack at 5000 K, held it at 3200 K for 4.5 ps, cooled it to 1400 K in 9 ps and then to 100 K, and relaxed it. r²SCAN at 500 eV (PAW, Γ point, dipole correction) then relaxed it for up to 12 steps, towards 0.12 eV/Å. Atoms tagged 0 stayed where the potentials put them, and those tagged 2 moved as one body. The undoped stacks' and crystalline oxides' values were calculated beforehand in the DFT code, with the same PAW files. A threshold shift is the vacuum step of a blank, which is the same stack with a layer of HfO₂, less this stack's.", "check_against_measurements": "This method missed its check: for six elements, differences between mean shifts were 0.32 V off, where 0.25 was allowed and predicting no change gives 0.44. That supports a large change's direction, and not its size. The other quantities are unchecked. Measured with Sc alone, in other stacks: −0.05 V for a whole film of its oxide, with fixed charge taken out (Adachi et al., ECS Transactions 11(4), 157, 2007). No measured shift was compared for V.", "limits": "There is no silicon channel, gate metal or fixed charge, and the layer was put at the interface by hand. The potentials have no explicit long-range electrostatics. PET-MAD's energies favour large dipoles more than r²SCAN's do, so it probably exaggerates differences between layers. The slab's free faces can set its gap. The melt's height is fixed by an assumed volume for each oxide, which the added thickness mostly repeats.", "note": "This is one small glass. Its step scatters from glass to glass by 0.6 to 1.2 V, depending on the layer, so only the mean of many is a prediction. A state's shares are as the DFT code divides it among the atoms, and another division would give other shares.", "zero_of_the_shifts": "The blank only adds HfO₂ to HfO₂, which should shift nothing, yet its vacuum step lies 0.26 ± 0.05 V from that of the stack with no layer, for an unknown cause. So the zero of these shifts is unsure by about that much, and those from the blank were mostly more negative than the measured ones. This layer's mean shift is negative from the blank and positive from the stack with no layer, so the calculation doesn't show which way it moves a threshold.", "threshold_shift_of_all_cells_V": {"mean": -0.195, "standard_error": 0.083, "cells": 126, "mean_from_the_stack_with_no_layer": 0.074}, "r2SCAN": {"vacuum_step_hafnia_less_silica_eV": -1.279, "slab_gap_eV": 2.641, "highest_filled_state_shares": {"O": 0.95, "Si": 0.0, "Hf": 0.04, "Sc": 0.0, "V": 0.0}, "lowest_empty_state_shares": {"O": 0.29, "Si": 0.01, "Hf": 0.03, "Sc": 0.0, "V": 0.67}, "threshold_shift_V": -0.136, "largest_force_left_eV_per_angstrom": 0.118, "dopants": {"Sc": {"effective_coordination_number": 5.23, "oxygen_bond_angstrom": 2.078, "share_of_its_oxygens_on_Si": 0.11, "share_of_its_oxygens_on_Hf": 0.86}, "V": {"effective_coordination_number": 3.94, "oxygen_bond_angstrom": 1.717, "share_of_its_oxygens_on_Si": 0.25, "share_of_its_oxygens_on_Hf": 0.62}}, "Si_O_Si_bridges": 43, "oxygens_on_one_Si": 10, "O_O_bonds": 0}, "structure_from_the_learned_potentials": {"cell_angstrom": [10.5, 10.5, 29.0], "elements": "O O O O O Si Si O Si Si Si O Si Si O O O Si O Si Si O O Si Si Si O O O O O Si O O O O O O O O Si O O O Si O O O O O O O O Si O O O Si Si O Si Si Si O Si O Si O O O O O Hf O O O Hf O Hf O O O O O O O Hf O O O Hf Hf O O O O Hf O O O O O O Hf Hf O Hf O Hf O O Hf O O Hf Hf O O Hf O Hf O Hf O Hf O Hf O O Hf O Hf O O Hf O O O O O O O Hf Hf Sc Sc Sc O O Sc O O O O V O O O O O O Sc Sc O V O", "tags": "1010110000001111001011010011000100110011101000010101110010110100101101102112222212121122122122212121111111122221112221122112111222121212212112111111111111111111111111", "positions_angstrom": [[0.547, 8.247, 11.686], [6.463, 9.793, 5.248], [9.892, 4.149, 13.247], [7.145, 3.904, 5.629], [6.773, 7.7, 12.051], [9.407, 0.73, 9.031], [5.062, 9.721, 6.086], [4.737, 3.018, 6.172], [2.286, 0.317, 6.166], [1.471, 7.931, 7.435], [6.609, 5.971, 8.521], [3.157, 4.156, 7.902], [3.907, 4.739, 11.324], [8.811, 4.137, 12.05], [1.181, 8.032, 9.046], [4.951, 5.868, 11.822], [5.326, 6.929, 8.147], [5.747, 4.28, 6.364], [4.617, 9.106, 11.585], [3.699, 2.698, 7.362], [0.85, 9.032, 10.273], [4.813, 3.586, 10.582], [3.79, 0.089, 5.53], [6.546, 6.151, 11.63], [8.681, 3.822, 6.197], [6.807, 9.943, 8.515], [10.101, 10.003, 9.853], [4.092, 1.087, 11.147], [4.597, 8.189, 5.976], [6.177, 4.528, 7.915], [0.676, 4.201, 8.541], [3.978, 2.289, 10.075], [8.748, 3.639, 7.817], [8.982, 10.395, 5.309], [3.234, 3.954, 12.548], [6.883, 5.961, 10.072], [1.889, 9.407, 6.877], [8.011, 6.479, 7.8], [9.853, 2.123, 9.701], [7.76, 0.671, 9.045], [2.163, 4.164, 9.188], [4.516, 2.015, 8.581], [6.103, 5.413, 16.785], [9.978, 0.842, 7.525], [9.97, 1.032, 5.909], [5.452, 10.163, 7.625], [8.366, 7.775, 5.486], [2.4, 2.716, 9.936], [2.732, 6.909, 7.182], [2.228, 9.889, 10.454], [0.962, 0.732, 5.302], [2.708, 10.128, 12.969], [2.237, 3.244, 14.884], [3.4, 10.157, 11.513], [9.45, 2.54, 5.55], [2.49, 1.681, 7.039], [10.382, 10.093, 13.408], [7.912, 9.303, 5.827], [6.227, 9.075, 11.411], [6.502, 9.065, 9.82], [9.066, 6.73, 6.541], [0.118, 8.492, 13.254], [4.341, 6.862, 6.837], [4.889, 5.607, 5.932], [2.967, 10.264, 14.548], [9.337, 5.275, 5.859], [9.736, 3.636, 9.133], [6.956, 10.369, 12.098], [0.046, 7.358, 6.871], [2.739, 5.256, 10.271], [9.317, 4.436, 10.505], [7.828, 9.237, 7.461], [9.551, 9.468, 22.212], [1.59, 5.869, 19.333], [3.637, 8.994, 15.28], [0.164, 0.718, 21.933], [6.883, 7.717, 23.303], [5.731, 2.468, 23.742], [4.292, 2.466, 22.223], [2.923, 9.459, 23.685], [9.424, 4.193, 18.16], [0.479, 5.968, 23.748], [1.182, 0.735, 17.964], [5.732, 5.971, 23.742], [0.129, 5.749, 16.105], [1.452, 2.46, 19.98], [6.884, 4.218, 23.308], [2.922, 5.962, 23.696], [3.987, 9.508, 20.058], [0.165, 4.216, 21.936], [9.548, 2.468, 22.215], [2.558, 7.688, 19.6], [2.886, 0.716, 21.737], [5.412, 4.216, 21.926], [2.923, 2.458, 23.701], [1.16, 7.961, 14.526], [9.55, 5.968, 22.211], [4.02, 2.381, 20.029], [0.48, 2.465, 23.752], [6.313, 0.657, 18.052], [9.224, 2.457, 20.136], [3.698, 0.82, 17.918], [9.186, 7.63, 17.962], [4.09, 2.959, 14.02], [10.383, 9.552, 18.304], [4.445, 2.935, 16.282], [10.013, 0.534, 15.098], [5.413, 7.714, 21.917], [4.294, 5.964, 22.222], [2.889, 7.704, 21.737], [8.17, 2.472, 23.68], [7.889, 7.729, 19.575], [6.739, 9.532, 19.94], [3.975, 6.122, 20.129], [1.632, 7.713, 23.322], [1.63, 4.213, 23.328], [8.139, 4.218, 21.723], [6.811, 2.736, 19.354], [2.727, 4.111, 19.541], [8.139, 0.722, 21.723], [6.88, 0.718, 23.306], [9.34, 6.038, 20.079], [2.516, 0.745, 19.643], [8.171, 9.468, 23.673], [2.511, 7.62, 16.124], [6.391, 7.898, 18.122], [7.777, 0.841, 19.572], [2.887, 4.206, 21.744], [0.48, 9.466, 23.749], [4.296, 9.464, 22.214], [9.261, 9.39, 20.001], [1.632, 0.714, 23.324], [0.08, 2.311, 15.97], [0.167, 7.718, 21.928], [8.107, 4.252, 19.672], [5.732, 9.468, 23.736], [8.171, 5.972, 23.675], [1.44, 9.413, 19.733], [8.141, 7.716, 21.72], [3.782, 7.883, 17.972], [1.188, 7.938, 17.582], [5.41, 0.718, 21.921], [2.366, 1.9, 16.477], [5.286, 9.514, 18.503], [0.39, 4.072, 14.967], [5.131, 2.352, 18.276], [10.409, 5.956, 18.233], [5.866, 2.134, 13.304], [8.176, 2.586, 12.001], [9.776, 7.525, 15.678], [9.167, 0.764, 18.17], [5.063, 4.637, 14.524], [3.359, 5.86, 16.166], [7.569, 5.154, 12.394], [7.308, 1.405, 12.922], [4.352, 4.358, 18.291], [1.855, 3.402, 17.743], [8.19, 1.158, 14.347], [9.319, 7.687, 13.794], [3.842, 1.076, 14.834], [9.751, 9.502, 16.252], [10.496, 2.427, 18.454], [5.259, 6.222, 18.556], [1.613, 0.234, 15.35], [4.713, 4.747, 16.184], [6.85, 5.869, 19.66]]}, "structure_after_r2SCAN": {"cell_angstrom": [10.5, 10.5, 29.0], "elements": "O O O O O Si Si O Si Si Si O Si Si O O O Si O Si Si O O Si Si Si O O O O O Si O O O O O O O O Si O O O Si O O O O O O O O Si O O O Si Si O Si Si Si O Si O Si O O O O O Hf O O O Hf O Hf O O O O O O O Hf O O O Hf Hf O O O O Hf O O O O O O Hf Hf O Hf O Hf O O Hf O O Hf Hf O O Hf O Hf O Hf O Hf O Hf O O Hf O Hf O O Hf O O O O O O O Hf Hf Sc Sc Sc O O Sc O O O O V O O O O O O Sc Sc O V O", "tags": "1010110000001111001011010011000100110011101000010101110010110100101101102112222212121122122122212121111111122221112221122112111222121212212112111111111111111111111111", "positions_angstrom": [[0.444, 8.374, 11.665], [6.463, 9.793, 5.248], [9.751, 4.222, 13.169], [7.145, 3.904, 5.629], [6.676, 7.786, 12.05], [9.377, 0.766, 9.018], [5.062, 9.721, 6.086], [4.737, 3.018, 6.172], [2.286, 0.317, 6.166], [1.471, 7.931, 7.435], [6.609, 5.971, 8.521], [3.157, 4.156, 7.902], [3.843, 4.834, 11.261], [8.673, 4.208, 11.98], [1.174, 8.053, 9.043], [4.872, 5.97, 11.752], [5.326, 6.929, 8.147], [5.747, 4.28, 6.364], [4.49, 9.143, 11.578], [3.699, 2.698, 7.362], [0.804, 9.085, 10.233], [4.766, 3.661, 10.568], [3.79, 0.089, 5.53], [6.465, 6.244, 11.607], [8.681, 3.822, 6.197], [6.807, 9.943, 8.515], [10.043, 10.016, 9.802], [4.084, 1.122, 11.098], [4.597, 8.189, 5.976], [6.177, 4.528, 7.915], [0.676, 4.201, 8.541], [3.97, 2.341, 10.063], [8.748, 3.639, 7.817], [8.982, 10.395, 5.309], [3.093, 4.101, 12.462], [6.865, 6.022, 10.07], [1.889, 9.407, 6.877], [8.011, 6.479, 7.8], [9.836, 2.147, 9.708], [7.735, 0.7, 9.017], [2.153, 4.194, 9.168], [4.516, 2.015, 8.581], [5.703, 5.836, 16.751], [9.978, 0.842, 7.525], [9.97, 1.032, 5.909], [5.452, 10.163, 7.625], [8.366, 7.775, 5.486], [2.392, 2.762, 9.933], [2.732, 6.909, 7.182], [2.16, 9.965, 10.43], [0.962, 0.732, 5.302], [2.613, 10.354, 12.939], [1.964, 3.549, 14.783], [3.32, 10.248, 11.496], [9.45, 2.54, 5.55], [2.49, 1.681, 7.039], [10.156, 10.398, 13.203], [7.912, 9.303, 5.827], [6.102, 9.147, 11.41], [6.45, 9.114, 9.833], [9.066, 6.73, 6.541], [-0.113, 8.787, 13.149], [4.341, 6.862, 6.837], [4.889, 5.607, 5.932], [2.74, 10.568, 14.523], [9.337, 5.275, 5.859], [9.726, 3.655, 9.129], [6.753, 10.482, 12.1], [0.046, 7.358, 6.871], [2.704, 5.344, 10.184], [9.244, 4.487, 10.457], [7.828, 9.237, 7.461], [9.002, 9.933, 22.091], [1.084, 6.29, 19.22], [3.342, 9.314, 15.325], [-0.385, 1.183, 21.812], [6.333, 8.183, 23.182], [5.182, 2.933, 23.621], [3.742, 2.931, 22.102], [2.374, 9.925, 23.564], [8.952, 4.627, 18.028], [-0.07, 6.434, 23.627], [0.723, 1.141, 17.834], [5.182, 6.436, 23.621], [-0.253, 6.143, 16.003], [0.931, 2.902, 19.829], [6.334, 4.684, 23.187], [2.373, 6.428, 23.575], [3.462, 9.952, 19.941], [-0.385, 4.682, 21.815], [8.999, 2.934, 22.094], [2.04, 8.122, 19.503], [2.337, 1.182, 21.616], [4.862, 4.681, 21.805], [2.374, 2.924, 23.58], [0.866, 8.322, 14.458], [9.001, 6.434, 22.09], [3.495, 2.836, 19.922], [-0.07, 2.931, 23.631], [5.843, 1.108, 17.953], [8.724, 2.906, 20.0], [3.241, 1.232, 17.849], [8.699, 8.093, 17.822], [3.866, 3.222, 14.029], [9.897, 9.977, 18.176], [4.1, 3.313, 16.241], [9.768, 0.878, 14.88], [4.864, 8.18, 21.796], [3.745, 6.429, 22.101], [2.34, 8.169, 21.616], [7.621, 2.937, 23.559], [7.389, 8.182, 19.447], [6.222, 9.986, 19.838], [3.453, 6.574, 20.016], [1.082, 8.179, 23.201], [1.08, 4.678, 23.207], [7.59, 4.683, 21.602], [6.326, 3.196, 19.26], [2.222, 4.542, 19.408], [7.59, 1.187, 21.602], [6.331, 1.184, 23.185], [8.834, 6.499, 19.944], [2.002, 1.174, 19.54], [7.621, 9.934, 23.552], [2.12, 7.975, 16.084], [5.895, 8.351, 18.014], [7.304, 1.282, 19.446], [2.338, 4.671, 21.623], [-0.069, 9.931, 23.628], [3.747, 9.93, 22.093], [8.74, 9.85, 19.871], [1.082, 1.179, 23.203], [-0.253, 2.646, 15.836], [-0.382, 8.184, 21.807], [7.624, 4.705, 19.548], [5.182, 9.933, 23.615], [7.622, 6.437, 23.554], [0.914, 9.845, 19.624], [7.592, 8.181, 21.6], [3.293, 8.282, 17.898], [0.71, 8.332, 17.474], [4.86, 1.183, 21.8], [1.981, 2.243, 16.4], [4.798, 9.973, 18.403], [0.144, 4.417, 14.925], [4.668, 2.799, 18.217], [9.919, 6.401, 18.112], [5.591, 2.318, 13.211], [7.96, 2.696, 11.905], [9.415, 7.918, 15.567], [8.694, 1.186, 18.04], [4.82, 4.922, 14.486], [2.987, 6.225, 15.995], [7.468, 5.242, 12.38], [7.025, 1.572, 12.835], [3.869, 4.81, 18.177], [1.422, 3.804, 17.589], [7.859, 1.394, 14.282], [9.05, 8.033, 13.668], [3.599, 1.373, 14.865], [9.415, 9.927, 16.081], [10.006, 2.848, 18.284], [4.761, 6.674, 18.47], [1.333, 0.57, 15.214], [4.354, 5.13, 16.118], [6.357, 6.322, 19.553]]}, "run_times": ["melt and quench of 2 cells with the learned potential PET-MAD, 64 runs (166 atoms): 2,687 to 6,491 s each on 4 vCPUs (AMD EPYC, Intel Xeon).", "r²SCAN relaxation, 128 runs (166 atoms): 112 to 1,077 s each on 16 vCPUs (AMD EPYC, Intel Xeon).", "HSE06 single point, 4 runs (166 atoms): 555 to 1,062 s each on 16 vCPUs (AMD EPYC, Intel Xeon)."]}